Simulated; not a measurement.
{"formula": "NaBa3Si23", "space_group": "Pm-3n", "property": "Bader charges", "method": {"name": "r²SCAN, with Bader's analysis of the density", "program": "our DFT code", "known_error": "In our tests on over 100 crystals, our DFT code's and VASP's mean charges of an element differed by 0.01 e in the median, and by about 0.3 e at most, in perchlorates, where our DFT code's match a calculation with all the electrons."}, "notes": ["Sites are numbered by element in the order of the structure's list, and are given only where an element's atoms differ by 0.05 e or more.", "A Bader charge is not an oxidation state: in a salt it's usually smaller, and in an alloy it also counts how the atoms share the space.", "Our own script averages the atoms' charges, and gives any maximum of the density on a bond between two like atoms of a non-metal or metalloid to those atoms.", "Electrons between the atoms, as in an electride, count as an atom's unless the density has a maximum there."], "values": {"mean_charges_e": {"Na": 0.82, "Ba": 1.28, "Si": -0.2}, "charges_of_unlike_sites_e": {"Si1": -0.21, "Si2": -0.1, "Si3": -0.27}, "mean_basin_volumes_Å3": {"Na": 9.3, "Ba": 26.5, "Si": 19.8}}, "structure": {"cell": {"a": 10.286}, "sites": [["Na", "2a", 0, 0, 0], ["Ba", "6c", 0.25, 0, 0.5], ["Si", "6d", 0.25, 0.5, 0], ["Si", "16i", 0.1841, 0.1841, 0.1841], ["Si", "24k", 0, 0.1209, 0.3043]], "relaxed_in": "r²SCAN", "starting_structure": "a measured one from the Crystallography Open Database"}, "ground_state": {"method": "r²SCAN", "program": "our DFT code", "energy_above_hull_meV_per_atom": 32, "magnetic_order": "none"}, "run_times": {"this_property": ["Our DFT code, r²SCAN single point with Bader charges (54 atoms, 5×5×5 k-mesh): 27 s on 16 vCPUs (AMD EPYC)."]}}